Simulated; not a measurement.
{"formula": "BiGe2Te4", "space_group": "Cmcm", "property": "Bader charges", "method": {"name": "r²SCAN+rVV10, with Bader's analysis of the density", "program": "our DFT code", "known_error": "In our tests on over 100 crystals, our DFT code's and VASP's mean charges of an element differed by 0.01 e in the median, and by about 0.3 e at most, in perchlorates, where our DFT code's match a calculation with all the electrons."}, "notes": ["Sites are numbered by element in the order of the structure's list, and are given only where an element's atoms differ by 0.05 e or more.", "A Bader charge is not an oxidation state: in a salt it's usually smaller, and in an alloy it also counts how the atoms share the space.", "Our own script averages the atoms' charges, and gives any maximum of the density on a bond between two like atoms of a non-metal or metalloid to those atoms.", "Electrons between the atoms, as in an electride, count as an atom's unless the density has a maximum there.", "The values leave out spin–orbit coupling."], "structure": {"cell": {"a": 4.198, "b": 13.647, "c": 14.149}, "sites": [["Bi", "4c", 0, 0.0887, 0.25], ["Ge", "8f", 0, 0.3608, 0.0547], ["Te", "4a", 0, 0, 0], ["Te", "4c", 0, 0.4326, 0.25], ["Te", "8f", 0, 0.2699, 0.6224]], "relaxed_in": "r²SCAN+rVV10", "starting_structure": "a calculated one from the Alexandria database"}, "values": {"mean_charges_e": {"Bi": 0.73, "Ge": 0.43, "Te": -0.4}, "charges_of_unlike_sites_e": {"Te1": -0.43, "Te2": -0.35, "Te3": -0.4}, "mean_basin_volumes_Å3": {"Bi": 27.8, "Ge": 19.0, "Te": 34.2}}, "ground_state": {"method": "r²SCAN+rVV10", "program": "our DFT code", "energy_above_hull_meV_per_atom": 127, "magnetic_order": "none"}, "run_times": {"this_property": ["Our DFT code, r²SCAN+rVV10 single point with Bader charges (14 atoms, 240 k-points): 19 s on 16 vCPUs (AMD EPYC)."]}}